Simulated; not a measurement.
{"formula": "Ba6Sb2AsSe", "space_group": "P2_1/c", "property": "Bader charges", "method": {"name": "r²SCAN+rVV10, with Bader's analysis of the density", "program": "our DFT code", "known_error": "In our tests on over 100 crystals, our DFT code's and VASP's mean charges of an element differed by 0.01 e in the median, and by about 0.3 e at most, in perchlorates, where our DFT code's match a calculation with all the electrons."}, "notes": ["Sites are numbered by element in the order of the structure's list, and are given only where an element's atoms differ by 0.05 e or more.", "A Bader charge is not an oxidation state: in a salt it's usually smaller, and in an alloy it also counts how the atoms share the space.", "Our own script averages the atoms' charges, and gives any maximum of the density on a bond between two like atoms of a non-metal or metalloid to those atoms.", "Electrons between the atoms, as in an electride, count as an atom's unless the density has a maximum there.", "The values leave out spin–orbit coupling."], "caution": "The crystal's structure or ground state is in some doubt; see the notes after the results.", "values": {"mean_charges_e": {"Ba": 1.23, "Sb": -1.98, "As": -1.91, "Se": -1.51}, "charges_of_unlike_sites_e": {"Ba1": 1.19, "Ba2": 1.26, "Ba3": 1.24}, "mean_basin_volumes_Å3": {"Ba": 34.8, "Sb": 65.8, "As": 46.5, "Se": 43.1}}, "structure": {"cell": {"a": 8.01, "b": 9.13, "c": 14.176, "beta": 123.99}, "sites": [["Ba", "4e", 0.1081, 0.0546, 0.2485], ["Ba", "4e", 0.2411, 0.6921, 0.0672], ["Ba", "4e", 0.3917, 0.1845, 0.0688], ["Sb", "4e", 0.2942, 0.0988, 0.7485], ["As", "2a", 0, 0, 0], ["Se", "2d", 0.5, 0, 0.5]], "relaxed_in": "r²SCAN+rVV10", "starting_structure": "a calculated one from the Alexandria database"}, "ground_state": {"method": "r²SCAN+rVV10", "program": "our DFT code", "energy_above_hull_meV_per_atom": 87, "magnetic_order": "ferromagnetic", "kind_of_order_is_decided_in_this_method": false}, "notes_on_the_results": {"notes": ["The remaining notes are on the crystal's structure and ground state.", "The magnetic order is undecided, since a rougher run with opposed spins, which are slight within the atomic spheres, ended near or below parallel spins and wasn't followed up. DFT often gives a metal weak moments that the real one lacks, so this one's may not be real."]}, "run_times": {"this_property": ["Our DFT code, r²SCAN+rVV10 single point with Bader charges (20 atoms, 120 k-points, spin-polarised): 2.6 min on 16 vCPUs (Intel Xeon)."]}}